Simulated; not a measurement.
{"film": "borophosphosilicate glass with three B and two P to 14 Si", "guest": "Rb", "charge": "+1", "method": "Plane-wave PAW DFT in our DFT code, at Γ, in fixed periodic cells with one added atom of the guest. Many starts were proposed by a learned potential, and r²SCAN found every structure here, with a cutoff of 330 eV, coarse grids and a held total spin. Energies are single points at those structures, with a free spin and the program's search for lower electronic states, in r²SCAN, r²SCAN+rVV10 and PBEsol at 570 eV, and in HSE06 and DD-PBE0 at 510 eV. (The cutoffs are smooth, and the program's warnings quote their upper ends, 10% higher.) Another method may prefer another site, spin or path than r²SCAN's. DD-PBE0 is PBE0 with 1/ε∞ of exact exchange, here 0.46. A full shell with a wide gap was tested for a magnetic state only in r²SCAN. There is no spin–orbit coupling, and no thermal or zero-point term. A cell's highest filled and lowest empty Kohn–Sham levels are given where they lie at the guest, shifted for its images, which can put them outside the gap.", "cells": "The film is modelled by 5 periodic cells, with no surface, which were chosen from 12 for a low energy and a wide gap. Each was built from chosen groups, with no dangling bond, by Wooten, Winer and Weaire's bond switching on our own rough springs, at a chosen 2.18 g/cm³, so its chemistry is assumed, and a deposited film has more defects. The learned potential PET-MAD-S 1.6 then relaxed each, with or without a brief anneal, and kept whichever of 40 or more local disturbances lowered it, and r²SCAN+rVV10 relaxed it to zero stress. This record uses 2 of them.", "check_against_measurements": "This film and charge haven't been checked. In the method's main check, which it missed, singly charged ions' barriers in SiO₂ and As₂Se₃ were about a quarter too low. Six looser comparisons were from 56% too low to 31% too high, and four disputed or doubtful measurements were missed by factors of 2 to 9.", "known_errors": "Cells' barriers scatter by a median 21% of their mean. A missed chain leaves a barrier too high, and a missed site too low. Searched twice as hard from another seed, 11 barriers under 2.8 eV moved by a mean of 7% (37% at worst). Higher ones are usually too high: 11 moved by a mean of 12% (39% at worst), mostly downwards. The RPA, at r²SCAN's structures, differed from 113 full shells' barriers by a mean of 4%, and VASP's r²SCAN from 14 barriers by 1%. In cells four times as large, 9 barriers at charge +1 moved by a mean of 1.4%, and 3 other saddles weren't found again. Real films have rarer and deeper traps, and other defects, than a few small cells do.", "film_alone": {"atoms_in_a_cell": {"Si": 28, "B": 6, "P": 4, "O": 75}, "density_g_per_cm3": 2.26, "r²SCAN_permittivity_at_Γ_as_a_median_of_three_cells": {"static": 3.95, "optical": 2.19}, "gap_at_Γ_eV": {"r²SCAN": 5.89, "r²SCAN+rVV10": 5.76, "PBEsol": 5.25, "HSE06": 7.01, "DD-PBE0": 9.91}}, "definitions": "A cell's barrier is the highest top on the lowest chain of hops found that takes the guest from its lowest site to a site at least 10 Å away, and counts from the lowest site. The search, in r²SCAN, pulled the guest from the low sites in many directions, ran elastic bands between some of them, converged the saddles that mattered, and relaxed to both sides of each. The other methods were run only at the first site and r²SCAN's one or two highest tops, so they can miss their own highest. It's that atom's own barrier, with no field and no other defect. The charge is the whole cell's, and the barrier has no correction for its images. The film's strain energy is that of its atoms as they stand, with the guest taken away, over the untouched film. Its lasting change compares the last site with the first, each emptied and relaxed. Two of the film's atoms count as bonded up to 0.33 Å over their covalent radii's sum, unless both are Si, Ge, B or P and they share two or more N, O or C neighbours. A bond is listed as broken or made only if their distance also changes by over 0.5 Å, and a metal's contacts with metals, Si or Ge aren't listed.", "this_charge's_mean_energy_over_the_stablest_at_mid-gap_eV": {"r²SCAN": 0.0, "HSE06": 0.0}, "mean_barrier_eV": {"r²SCAN": 1.93, "r²SCAN+rVV10": 1.91, "PBEsol": 1.76, "HSE06": 2.0, "DD-PBE0": 2.07}, "methods_spread_percent_of_r²SCAN's": 16, "methods_agree_on_the_cells'_order": true, "rates": {"about": "log₁₀ of the rate a second of such a move, from each method's mean barrier, with an assumed prefactor of 10¹³ a second, no field, and the film and the charge unchanged. An error of 0.2 eV is 1.5 powers of ten at 400 °C.", "100 °C": {"r²SCAN": -13.1, "r²SCAN+rVV10": -12.8, "PBEsol": -10.8, "HSE06": -14.0, "DD-PBE0": -15.0, "r²SCAN's_slowest_and_fastest_cells": [-14.7, -11.5]}, "400 °C": {"r²SCAN": -1.4, "r²SCAN+rVV10": -1.3, "PBEsol": -0.2, "HSE06": -2.0, "DD-PBE0": -2.5, "r²SCAN's_slowest_and_fastest_cells": [-2.4, -0.6]}}, "by_cell": {"cell 1": {"search": "116 pulls and 2 bands met 19 sites and 13 converged saddles, in 5,797 force calls, of which the last 4,114 gained little or nothing.", "barrier_eV": {"r²SCAN": 1.81, "r²SCAN+rVV10": 1.79, "PBEsol": 1.7, "HSE06": 1.9, "DD-PBE0": 1.95}, "r²SCAN": {"lowest_site": {"film's_bonds_changed": "none", "neighbours_Å": "O 2.70, O 2.74, O 2.89, O 2.92, O 3.13, O 3.17, O 3.30, O 3.39", "guest's_Bader_charge_e": 0.92, "cell's_moment_μB": 0, "film's_strain_energy_eV": 0.42, "atoms_within_3.6_Å_of_the_guest_xyz": "O 0.85 -2.56 0.17; O -0.95 1.23 -2.26; O 0.54 1.99 2.03; O -1.73 -1.77 -1.56; O 3.03 0.55 -0.59; O 1.52 2.41 -1.39; O -1.83 2.44 1.26; O 1.84 0.04 2.85; O 0.51 -2.05 -2.82; Si -0.43 3.19 1.56"}, "highest_top": {"distance_from_the_lowest_site_Å": 7.5, "film's_bonds_changed_since_then": "none", "neighbours_Å": "O 2.65, O 2.82, O 2.82, O 2.87, O 3.09, O 3.19", "guest's_Bader_charge_e": 0.91, "cell's_moment_μB": 0, "film's_strain_energy_eV": 0.64, "atoms_within_3.6_Å_of_the_guest_xyz": "O -0.59 -1.89 1.76; O -0.08 0.14 -2.81; O -0.66 2.30 -1.49; O 0.74 0.04 2.77; O -0.36 -3.04 -0.42; Si 0.35 1.69 -2.59; O 1.85 1.68 -1.98; Si 0.63 -1.58 2.83; B -1.95 2.50 -1.07; B 2.61 1.93 -0.85; O 2.09 2.70 0.15; B 1.67 1.05 2.80; P -0.94 -3.26 1.04; O -1.42 -2.04 -2.58"}, "hops": [{"top_eV": 1.42, "neighbours_at_the_top_Å": "O 2.78, O 2.81, O 2.87, O 2.90, O 3.03, O 3.10, O 3.17, O 3.30", "next_site_eV": 0.82, "neighbours_there_Å": "O 2.82, O 2.91, O 3.04, O 3.05, O 3.17, O 3.21, O 3.25, O 3.30, O 3.45", "guest_moves_Å": 6.8, "film's_largest_move_Å": 1.2, "lesser_sites_passed": 4}, {"top_eV": 1.14, "neighbours_at_the_top_Å": "O 2.75, O 2.85, O 2.92, O 2.94, O 3.36", "next_site_eV": 0.7, "neighbours_there_Å": "O 2.82, O 2.85, O 2.86, O 2.89, O 2.96, O 2.99, O 3.08, O 3.14, O 3.27", "guest_moves_Å": 3.2, "film's_largest_move_Å": 1.1, "lesser_sites_passed": 1}, {"top_eV": 1.1, "neighbours_at_the_top_Å": "O 2.79, O 2.84, O 2.90, O 2.94", "next_site_eV": 0.78, "neighbours_there_Å": "O 2.84, O 2.90, O 2.96, O 3.07, O 3.12, O 3.26, O 3.33, B 3.37", "guest_moves_Å": 3.3, "film's_largest_move_Å": 0.4}, {"top_eV": 1.81, "neighbours_at_the_top_Å": "O 2.65, O 2.82, O 2.82, O 2.87, O 3.09, O 3.19", "next_site_eV": 0.28, "neighbours_there_Å": "O 2.80, O 2.98, O 2.99, O 3.13, O 3.22, O 3.27", "guest_moves_Å": 6.7, "film's_largest_move_Å": 0.3}], "film's_bonds_changed_at_the_end": "none", "lasting_change_in_the_film_eV": -0.18}}, "cell 2": {"search": "5 paths that a learned potential proposed, 130 pulls and 5 bands met 22 sites and 17 converged saddles, in 7,369 force calls, of which the last 3,658 gained little or nothing.", "barrier_eV": {"r²SCAN": 2.05, "r²SCAN+rVV10": 2.02, "PBEsol": 1.83, "HSE06": 2.1, "DD-PBE0": 2.18}, "r²SCAN": {"lowest_site": {"film's_bonds_changed": "none", "neighbours_Å": "O 2.77, O 2.77, O 2.83, O 2.92, O 3.22, O 3.24", "guest's_Bader_charge_e": 0.92, "cell's_moment_μB": 0, "film's_strain_energy_eV": 0.42, "atoms_within_3.6_Å_of_the_guest_xyz": "O -0.44 -1.21 2.45; O -1.57 -0.81 -2.14; O -1.12 2.42 -0.95; O 0.46 1.33 -2.55; O -3.13 -0.56 0.54; O -1.57 1.14 2.59; P -0.42 2.60 -2.23; O 2.04 -2.83 -0.14; O -2.01 -2.90 0.24"}, "highest_top": {"distance_from_the_lowest_site_Å": 3.1, "film's_bonds_changed_since_then": "none", "neighbours_Å": "O 2.50, O 2.86, O 2.93, O 2.96, O 3.08, O 3.14, O 3.17, O 3.20, O 3.30", "guest's_Bader_charge_e": 0.89, "cell's_moment_μB": 0, "film's_strain_energy_eV": 1.6, "atoms_within_3.6_Å_of_the_guest_xyz": "O 1.97 -0.80 -1.33; O -0.62 1.39 2.42; O -2.15 -0.66 1.88; O -2.36 1.21 -1.32; O 0.13 -1.17 2.85; O -2.82 -1.25 -0.55; Si -1.08 -0.09 2.96; O 0.47 0.40 -3.11; P 1.89 0.01 -2.55; O 1.74 2.10 1.67; Si -2.50 -1.89 0.88; O -1.28 -2.95 0.74; Si -2.89 -0.27 -1.80; O -1.87 -0.80 -2.89; Si 0.39 2.64 2.39"}, "hops": [{"top_eV": 2.05, "neighbours_at_the_top_Å": "O 2.50, O 2.86, O 2.93, O 2.96, O 3.08, O 3.14, O 3.17, O 3.20, O 3.30", "next_site_eV": 1.43, "neighbours_there_Å": "O 2.57, O 2.61, O 2.70, O 2.83, O 2.99, O 3.05, O 3.23, O 3.24, O 3.39", "guest_moves_Å": 4.9, "film's_largest_move_Å": 0.5}, {"top_eV": 1.69, "neighbours_at_the_top_Å": "O 2.57, O 2.60, O 2.64, O 2.91, O 2.94, O 3.02, O 3.21, O 3.30", "next_site_eV": 0.91, "neighbours_there_Å": "O 2.75, O 2.78, O 2.89, O 2.93, O 3.00, O 3.33, O 3.37, O 3.38", "guest_moves_Å": 7.9, "film's_largest_move_Å": 0.5, "lesser_sites_passed": 3}], "film's_bonds_changed_at_the_end": "none", "lasting_change_in_the_film_eV": 0.0}}}, "doubts": ["Some of these results are doubtful; see the notes after them."], "notes_on_the_results": {"doubts": ["In cell 1 a clearly lower chain goes 9.5 Å, so the barrier depends much on the distance that is asked."]}, "run_times": ["further relaxations at one charge, in r²SCAN at the searches' cutoff, in our DFT code, 2 runs (114 atoms): 85 to 105 s each on one H100.", "a stretch of the search for hops, in r²SCAN at the searches' cutoff, in our DFT code, 3 runs (114 atoms): 323 to 586 s each on one H100.", "single points in r²SCAN, with the search for lower states, in our DFT code, 7 runs (113 to 114 atoms): 62 to 338 s each on 8 vCPUs (AMD EPYC 9755).", "single points in r²SCAN, then r²SCAN+rVV10, then PBEsol, with the search for lower states, in our DFT code, 4 runs (114 atoms): 81 to 117 s each on 8 vCPUs (AMD EPYC 9755).", "single points in HSE06, then DD-PBE0, with the search for lower states, in our DFT code, 4 runs (114 atoms): 18 to 38 s each on one H100.", "relaxations of the film with the guest taken out, in r²SCAN at the searches' cutoff, in our DFT code, 2 runs (113 atoms): 273 to 291 s each on 4 vCPUs (AMD EPYC 9755).", "searches for saddles and their ends with a learned potential, and not DFT, 2 runs (114 atoms): 177 to 233 s each on one shared H100.", "saddles from proposed paths, in r²SCAN at the searches' cutoff, in our DFT code (114 atoms): 76 s on one H100.", "bands that could complete a lower chain, in r²SCAN at the searches' cutoff, in our DFT code (114 atoms): 15 s on one H100."]}